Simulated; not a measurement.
{"formula": "Hf2TiSi2", "space_group": "P4/mbm", "property": "relaxed structure and formation energy", "method": {"name": "r²SCAN", "program": "dft", "known_error": "On alloys and other crystals with few anions or none in our tests, it missed measured formation enthalpies by 0.05 eV per atom and volumes by 1.5% on average. Its competing phases and elements may have used any of our builds. Put on one zero, their energies agreed within 0.13 meV per atom in nine of ten, but about one magnetic run in fifty ended in another state."}, "notes": ["A learned potential took the relaxation's first steps, and DFT finished it. No distortion of lower symmetry was looked for, except any that an order of spins or orbitals brings, so the crystal may be unstable against one.", "The values with spin–orbit coupling rest on a further run, with no atom moved and the spins started along c. All the others leave it out.", "The hull is built from a list of measured and predicted phases of these elements, in the same method. Most of those were relaxed by a learned potential and then loosely by DFT, which in a few left the potential's cell as it was.", "In our tests the cohesive energies of 22 transition metals missed by 0.4 eV per atom on average, and a compound carries its elements' errors in proportion.", "The states at the Fermi level are averaged over about 0.1 eV.", "The formation energy is relative to hcp Hf, ω-Ti (lower in r²SCAN than its usual form) and diamond Si.", "Our list of phases has no other structure of this formula, so none was compared."], "caution": "Some of these results are doubtful; see the notes after them.", "structure": {"cell": {"a": 6.801, "c": 3.711}, "sites": [["Hf", "4g", 0.1738, 0.6738, 0], ["Ti", "2b", 0, 0, 0.5], ["Si", "4h", 0.3738, 0.8738, 0.5]], "relaxed_in": "r²SCAN", "before_relaxation": {"source": "a calculated one from the Alexandria database", "space_group": "P4/mbm", "cell": {"a": 6.812, "c": 3.723}, "sites": [["Hf", "4g", 0.1741, 0.6741, 0], ["Ti", "2b", 0, 0, 0.5], ["Si", "4h", 0.3737, 0.8737, 0.5]]}}, "values": {"formation_energy_eV_per_atom": -0.842, "energy_above_hull_meV_per_atom": 29, "cohesive_energy_eV_per_atom": 6.19, "band_gap_eV": 0.0, "states_at_fermi_level_per_eV_per_atom": 0.37, "unenhanced_sommerfeld_coefficient_mJ_per_K2_per_mol_of_atoms": 0.88, "density_g_per_cm3": 8.92, "volume_Å3_per_atom": 17.17, "magnetic_order": "antiferromagnetic", "kind_of_order_is_decided_in_this_method": true, "net_moment_μB_per_formula_unit": 0.0, "formation_energy_with_spin_orbit_eV_per_atom": -0.844, "band_gap_with_spin_orbit_eV": 0.0, "states_at_fermi_level_with_spin_orbit_per_eV_per_atom": 0.38, "dimensions_of_bonding": 3, "is_polar": false, "nearest_neighbours_Å": {"Si–Si": 2.43, "Hf–Si": 2.67, "Ti–Si": 2.68}, "neighbours": {"Hf": "6 Si (2 at 2.67 and 4 at 2.78 Å), 4 Ti at 3.12 Å and 5 Hf (1 at 3.34 and 4 at 3.55 Å)", "Ti": "4 Si at 2.68 Å and 8 Hf at 3.12 Å [distorted cuboctahedron]", "Si": "1 Si at 2.43 Å, 6 Hf (2 at 2.67 and 4 at 2.78 Å) and 2 Ti at 2.68 Å"}, "shortest_distances_of_other_pairs_Å": {"Ti–Ti": 3.71}, "lowest_mixture_of_other_formulas": [{"formula": "Hf3Ti2Si3", "space_group": "P6_3/mcm", "share_of_atoms": 0.457, "formation_energy_eV_per_atom": -0.866, "structure_is_from": "our own calculations"}, {"formula": "Hf3Si2", "space_group": "P4/mbm", "share_of_atoms": 0.286, "formation_energy_eV_per_atom": -0.843, "structure_is_from": "the Materials Project"}, {"formula": "Hf2Ti3Si4", "space_group": "P2_1/c", "share_of_atoms": 0.257, "formation_energy_eV_per_atom": -0.911, "structure_is_from": "Alexandria"}], "energy_above_that_mixture_meV_per_atom": 29}, "notes_on_the_results": {"notes": ["The relaxed crystal is itself among the listed phases, one from Alexandria.", "Only some starts reach its moments, and DFT often gives such a metal moments that the real one lacks, so this one's may not be real."]}, "run_times": {"relaxation_and_ground_state": ["The learned potential PET-MAD, first guess at the structure, which DFT may not use (10 atoms): 12 s on 4 vCPUs (Intel Xeon).", "r²SCAN single point, 17 runs: from 7 s (10 atoms, 180 k-points, light settings) to 99 s (20 atoms, 96 k-points, spin-polarised, light settings) on 4 vCPUs, summing to 8.8 min.", "r²SCAN single point, 2 runs (40 atoms, 64 k-points, spin-polarised, light settings): 34 to 37 s each on 16 vCPUs (AMD EPYC).", "r²SCAN relaxation, 2 runs (spin-polarised, 4 steps): 12 s (10 atoms, 216 k-points) and 30 s (20 atoms, 250 k-points) on 16 vCPUs.", "r²SCAN relaxation, 3 runs (10 atoms, 216 k-points, spin-polarised, 4 steps): 21 to 54 s each on 4 vCPUs, summing to 2.0 min.", "r²SCAN single point with band energies (20 atoms, 250 k-points, bands at 88 k-points, spin-polarised): 4 s on one H100 GPU.", "r²SCAN single point with density of states (20 atoms, 54 k-points, 432-point k-mesh for the density of states, spin-polarised): 26 s on 16 vCPUs (Intel Xeon).", "r²SCAN+SOC single point with density of states (20 atoms, 54 k-points, 432-point k-mesh for the density of states): 6.5 min on 16 vCPUs (AMD EPYC).", "Together these used 3.1 vCPU-hours and 4 s of an H100."]}}